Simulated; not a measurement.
{"fragment": "Mo(PF3)5", "formula": "MoP5F15", "face": "tetragonal MoSi₂(110)", "about": "Part of a network of reactions for the thermal atomic layer deposition of MoSi2 on itself. The slab was cut from the crystal at rev-vdW-DF2's lattice (a = 3.215, c = 7.867 Å), and is 6.8 Å thick, with its lowest 50% of atoms held and Mo and Si outermost. In rev-vdW-DF2 its surface energy is 8% above that of the lowest face that was tried, (112), at chemical potentials midway between those of the film's equilibria with its two neighbouring solids. In rev-vdW-DF2's tests of this slab with Cl, CO and an adatom, a finer k-mesh than the energies' moved an energy of adsorption by up to 0.005 eV (0.2%), a wider cell (where the site was the same) by 0.007 eV (0.3%), and more held layers by 0.04 eV (2.1%), where the percentages are of those energies' mean size. The film is taken to be this form of the crystal, though it may grow in another, or be amorphous.", "method": "Plane-wave PAW DFT. rev-vdW-DF2 made the structures and vibrations, from starts that learned potentials proposed, and r²SCAN+rVV10, optB88-vdW and RPBE are single points on those structures. optB88-vdW is close kin to rev-vdW-DF2, so their agreement shows little, and RPBE has no dispersion, so it binds large fragments too weakly. A star marks what is adsorbed. Each fragment is alone in its cell on a clean face, where a film that grows is crowded and rough. Energies are electronic, with no zero-point energy unless they say so. The slab is Mo36Si72, with its lowest 54 atoms held, in a cell of 1.61 nm² by 27.5 Å, with a dipole correction. Its k-mesh is 2×2 shifted for structures and 3×3 shifted for energies, which are extrapolated from a Gaussian smearing of 0.2 eV. Each energy had a search for lower electronic states. rev-vdW-DF2's also tested for a magnet, and the other methods have spin only where it found one. Free molecules and solids were relaxed in rev-vdW-DF2 too, in cells and meshes of their own, and each method has one cutoff for them and the slab. Atoms count as bonded within 1.22 times the sum of their covalent radii plus 0.1 Å, and hollows of different stacking aren't told apart. Wavenumbers are with the slab held still, so by the reduced mass the stretch of a bond to one of its atoms is too low, by up to about half where that atom is much the lighter.", "search": "The learned potential PET-MAD relaxed 112 starts, which were made by docking it at random sites. It then tried 96 changes to the lowest. Another learned potential relaxed 144 more starts. DFT relaxed 4 of the proposed structures.", "known_errors": ["Against 9 binding energies of H, O and small molecules on Ru, Rh and Ir, derived from measurements, the mean absolute error was 0.33 eV (29% of the mean size) in rev-vdW-DF2, 0.49 (43%) in r²SCAN+rVV10, 0.33 (29%) in optB88-vdW and 0.29 (25%) in RPBE. In rev-vdW-DF2, all of them were too strong. RPBE's error is mostly that of NH₃ and two alkanes, which it binds too weakly or not at all. In rev-vdW-DF2, 7 differences between them of over 0.2 eV (0.61 on average) were 25% off, and 100% had the right sign. So rev-vdW-DF2 missed our pass mark (0.2 eV and 25%, with differences under 50% off and 85% right in sign). Trends between faces are barely tested. No measured case had a halogen, a precursor or a large ligand, or was on Mo or a compound.", "In all 26 whole reactions that were checked against tabulated enthalpies (of metal halides, carbonyls and RuO₄), all four methods put the way from the gaseous precursor to the film too far uphill, by a mean 1.6 to 1.9 eV a molecule (47% to 57% of the mean size). Their spread doesn't show this error, and how it's shared among the steps is unknown.", "A random 75 early fragments were searched again, about three times as hard and from another seed. In rev-vdW-DF2 that found a state over 0.1 eV lower (3% of a mean formation energy) in 6 of them, by at most 0.8 eV. The larger ones among them had had about 50 to 65 starts on PET-MAD, where later ones have 112."], "first_starts_that_became_something_else_on_PET-MAD": {"Mo(PF2)2(PF3)3* + 2 F*": 25, "Mo(PF2)(PF3)4* + F*": 24, "Mo(PF2)2F(PF3)3* + F*": 7, "Mo(PF2)F(PF3)4*": 6, "others": 31}, "formation_energy_eV": {"reaction": "Mo(solid) + 15 HF(g) + 5 PH3(g) → Mo(PF3)5* + 15 H2(g)", "rev-vdW-DF2": -10.41, "r²SCAN+rVV10": -11.7, "optB88-vdW": -11.41, "RPBE": -5.49, "range": "6.21 eV, 64% of their mean size (1.29 eV without RPBE)", "signs": "agree"}, "in_rev-vdW-DF2": {"bonded": "Mo to 1 Si; F to 1 Mo (×2)", "bonds_to_the_slab_Å": {"Mo1–Si(s)": [3.05], "F8–Mo(s)": [2.37], "F20–Mo(s)": [2.35]}, "own_bonds_Å": {"Mo1–P3": 2.32, "F2–P3": 1.58, "P3–F4": 1.58, "P3–F5": 1.58, "Mo1–P7": 2.35, "F6–P7": 1.58, "P7–F8": 1.65, "P7–F9": 1.58, "Mo1–P11": 2.37, "F10–P11": 1.58, "P11–F12": 1.58, "P11–F13": 1.6, "Mo1–P15": 2.4, "F14–P15": 1.6, "P15–F16": 1.58, "P15–F17": 1.59, "Mo1–P19": 2.32, "F18–P19": 1.59, "P19–F20": 1.66, "P19–F21": 1.58}, "bader_charge_e": -0.63, "bader_charges_e": {"Mo1": 0.56, "F2": -0.79, "P3": 2.27, "F4": -0.79, "F5": -0.79, "F6": -0.8, "P7": 2.12, "F8": -0.81, "F9": -0.79, "F10": -0.79, "P11": 2.18, "F12": -0.8, "F13": -0.82, "F14": -0.79, "P15": 2.15, "F16": -0.81, "F17": -0.82, "F18": -0.8, "P19": 2.09, "F20": -0.81, "F21": -0.78}, "work_function_eV": {"clean": 4.45, "with_it": 5.01}, "d_band_centre_of_the_bonded_atoms_when_clean_eV": -0.11, "largest_move_of_a_slab_atom_Å": 0.33, "wavenumbers_cm-1": "20 27 29 32 45 53 56 61 71 74 81 84 90 93 111 127 142 149 168 181 184 192 196 201 206 209 211 214 223 225 299 311 316 323 329 337 365 369 376 380 388 395 400 472 477 487 489 505 605 622 735 760 765 781 789 792 794 805 816 820 835 843 869", "poses_and_their_eV_above_it_on_the_structures_mesh": [["Mo to 1 Si; F to 1 Mo (×2)", 0.0], ["Mo to 1 Mo and 2 Si; F to 1 Mo (×3); P to 2 Si", 0.03]], "structure_Å": "Mo1 0.00 0.00 3.18; F2 -1.64 -0.07 6.14; P3 -0.20 0.03 5.49; F4 0.49 -1.08 6.38; F5 0.28 1.29 6.32; F6 -3.41 0.56 3.40; P7 -1.99 1.24 3.31; F8 -2.43 2.46 2.28; F9 -2.15 2.20 4.56; F10 2.75 -1.01 4.88; P11 2.07 -1.13 3.46; F12 2.23 -2.70 3.31; F13 3.39 -0.71 2.65; F14 -1.50 -2.52 4.86; P15 -1.15 -2.10 3.36; F16 -0.51 -3.50 3.00; F17 -2.64 -2.34 2.84; F18 0.48 3.40 3.23; P19 1.19 1.98 3.30; F20 2.42 2.38 2.26; F21 2.10 2.28 4.56; Si(s) -0.02 1.07 0.32; Mo(s) -2.33 2.44 -0.09; Mo(s) 2.24 2.45 -0.08"}, "run_times": ["a search for a fragment's poses with the learned potential PET-MAD (129 atoms): 1,618 s on 16 vCPUs (AMD EPYC).", "relaxations with a learned potential, and not DFT (129 atoms): 51 s on one shared H100.", "rev-vdW-DF2 relaxation of a slab, 5 runs (108 to 129 atoms): 53 to 678 s each on 16 vCPUs (AMD EPYC, Intel Xeon).", "rev-vdW-DF2 single point on a slab, with a search for lower electronic states, 4 runs (108 to 129 atoms): 44 to 2,016 s each on 16 vCPUs (AMD EPYC, Intel Xeon).", "r²SCAN+rVV10 single point on a slab, with a search for lower electronic states, 2 runs (108 to 129 atoms): 257 to 384 s each on 16 vCPUs (AMD EPYC, Intel Xeon).", "optB88-vdW single point on a slab, with a search for lower electronic states, 2 runs (108 to 129 atoms): 81 to 124 s each on 16 vCPUs (AMD EPYC, Intel Xeon).", "RPBE single point on a slab, with a search for lower electronic states, 2 runs (108 to 129 atoms): 100 to 115 s each on 16 vCPUs (AMD EPYC, Intel Xeon).", "rev-vdW-DF2 force constants of an adsorbate by finite differences in the DFT code, 4 runs (129 atoms): 996 to 2,365 s each on 16 vCPUs (AMD EPYC, Intel Xeon)."]}